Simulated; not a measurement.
{"fragment": "SiI3", "formula": "SiI3", "face": "Mo₅Si₃(110)", "about": "Part of a network of reactions for the thermal atomic layer deposition of Mo5Si3 on itself. The slab was cut from the crystal at rev-vdW-DF2's lattice (a = 9.661, c = 4.905 Å), and is 6.8 Å thick, with its lowest 39% of atoms held and Si outermost. In rev-vdW-DF2 it had the lowest surface energy of 18 endings of 3 low-index faces that aren't polar, each in its smallest cell, at chemical potentials midway between those of the film's equilibria with its two neighbouring solids. In rev-vdW-DF2's tests of this slab with Cl, CO and an adatom, a finer k-mesh than the energies' moved an energy of adsorption by up to 0.01 eV (0.7%), a wider cell (where the site was the same) by 0.010 eV (0.5%), and more held layers by 0.11 eV (5.8%), where the percentages are of those energies' mean size.", "method": "Plane-wave PAW DFT. rev-vdW-DF2 made the structures and vibrations, from starts that learned potentials proposed, and r²SCAN+rVV10, optB88-vdW and RPBE are single points on those structures. optB88-vdW is close kin to rev-vdW-DF2, so their agreement shows little, and RPBE has no dispersion, so it binds large fragments too weakly. A star marks what is adsorbed. Each fragment is alone in its cell on a clean face, where a film that grows is crowded and rough. Energies are electronic, with no zero-point energy unless they say so. The slab is Mo30Si24, with its lowest 21 atoms held, in a cell of 1.01 nm² by 22.5 Å, with a dipole correction. Its k-mesh is 2×2 shifted for structures and 3×3 for energies, which are extrapolated from a Gaussian smearing of 0.2 eV. Each energy had a search for lower electronic states. rev-vdW-DF2's also tested for a magnet, and the other methods have spin only where it found one. Free molecules and solids were relaxed in rev-vdW-DF2 too, in cells and meshes of their own, and each method has one cutoff for them and the slab. Atoms count as bonded within 1.22 times the sum of their covalent radii plus 0.1 Å, and hollows of different stacking aren't told apart. Wavenumbers are with the slab held still, so by the reduced mass the stretch of a bond to one of its atoms is too low, by up to about half where that atom is much the lighter.", "search": "The learned potential PET-MAD relaxed 112 starts, which were made by docking it at random sites. It then tried 64 changes to the lowest. Another learned potential relaxed 144 more starts. DFT relaxed 3 of the proposed structures. Its state came from none of those searches' starts, but from a second search or a saddle's descent.", "known_errors": ["Against 9 binding energies of H, O and small molecules on Ru, Rh and Ir, derived from measurements, the mean absolute error was 0.33 eV (29% of the mean size) in rev-vdW-DF2, 0.49 (43%) in r²SCAN+rVV10, 0.33 (29%) in optB88-vdW and 0.29 (25%) in RPBE. In rev-vdW-DF2, all of them were too strong. RPBE's error is mostly that of NH₃ and two alkanes, which it binds too weakly or not at all. In rev-vdW-DF2, 7 differences between them of over 0.2 eV (0.61 on average) were 25% off, and 100% had the right sign. So rev-vdW-DF2 missed our pass mark (0.2 eV and 25%, with differences under 50% off and 85% right in sign). Trends between faces are barely tested. No measured case had a halogen, a precursor or a large ligand, or was on Mo or a compound.", "A random 75 early fragments were searched again, about three times as hard and from another seed. In rev-vdW-DF2 that found a state over 0.1 eV lower (3% of a mean formation energy) in 6 of them, by at most 0.8 eV. The larger ones among them had had about 50 to 65 starts on PET-MAD, where later ones have 112."], "first_starts_that_became_something_else_on_PET-MAD": {"SiI* + 2 I*": 21, "SiI2* + I*": 19, "3 I* + Si*": 2}, "formation_energy_eV": {"reaction": "3 HI(g) + SiH4(g) → SiI3* + 3.5 H2(g)", "rev-vdW-DF2": -3.98, "r²SCAN+rVV10": -3.85, "optB88-vdW": -3.95, "RPBE": -2.0, "range": "1.98 eV, 57% of their mean size (0.13 eV without RPBE)", "signs": "agree"}, "in_rev-vdW-DF2": {"bonded": "I to 2 Mo (×2); Si to 1 Si", "bonds_to_the_slab_Å": {"I1–Mo(s)": [2.81, 2.82], "Si2–Si(s)": [2.51], "I4–Mo(s)": [2.81, 2.82]}, "own_bonds_Å": {"I1–Si2": 2.9, "Si2–I3": 2.67, "Si2–I4": 2.9}, "bader_charge_e": -0.5, "bader_charges_e": {"I1": -0.3, "Si2": 0.48, "I3": -0.39, "I4": -0.3}, "work_function_eV": {"clean": 4.92, "with_it": 4.67}, "d_band_centre_of_the_bonded_atoms_when_clean_eV": -0.32, "largest_move_of_a_slab_atom_Å": 0.17, "wavenumbers_cm-1": "39 40 53 66 85 88 89 121 121 153 192 221", "poses_and_their_eV_above_it_on_the_structures_mesh": [["I to 2 Mo (×2); Si to 1 Si", 0.0], ["I to 1 Mo; Si to 1 Mo and 1 Si", 0.41]], "structure_Å": "I1 0.00 0.00 1.51; Si2 -1.88 2.20 1.61; I3 -3.52 0.44 2.79; I4 -4.21 3.91 1.51; Mo(s) 0.62 1.23 -0.94; Mo(s) -1.22 -0.75 -0.92; Si(s) -2.15 1.92 -0.86; Mo(s) -3.03 4.63 -0.94; Mo(s) -4.88 2.64 -0.92"}, "doubts": ["Some of these results are doubtful; see the notes after them."], "notes_on_the_results": {"doubts": ["In DFT 1 of its 3 starts didn't stay whole, and the lowest of those became 3 I* + Si*, so this minimum may be a high and short-lived one, whose energy is no guide to how strongly the face binds it."]}, "run_times": ["a search for a fragment's poses with the learned potential PET-MAD (58 atoms): 222 s on 16 vCPUs (AMD EPYC).", "relaxations with a learned potential, and not DFT (58 atoms): 12 s on one shared H100.", "rev-vdW-DF2 relaxation of a slab, 4 runs (54 to 58 atoms): 20 to 64 s each on 16 vCPUs (AMD EPYC, Intel Xeon).", "rev-vdW-DF2 single point on a slab, with a search for lower electronic states, 3 runs (54 to 58 atoms): 14 to 198 s each on 16 vCPUs (AMD EPYC, Intel Xeon).", "r²SCAN+rVV10 single point on a slab, with a search for lower electronic states, 2 runs (54 to 58 atoms): 105 to 129 s each on 16 vCPUs (Intel Xeon).", "optB88-vdW single point on a slab, with a search for lower electronic states, 2 runs (54 to 58 atoms): 19 to 28 s each on 16 vCPUs (AMD EPYC).", "RPBE single point on a slab, with a search for lower electronic states, 2 runs (54 to 58 atoms): 16 to 41 s each on 16 vCPUs (AMD EPYC, Intel Xeon).", "rev-vdW-DF2 force constants of an adsorbate by finite differences in the DFT code (58 atoms): 167 s on 16 vCPUs (AMD EPYC)."]}